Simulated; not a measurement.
{"formula": "PdAg8", "space_group": "I4/mmm", "property": "Bader charges", "method": {"name": "r²SCAN, with Bader's analysis of the density", "program": "our DFT code", "known_error": "In our tests on over 100 crystals, our DFT code's and VASP's mean charges of an element differed by 0.01 e in the median, and by about 0.3 e at most, in perchlorates, where our DFT code's match a calculation with all the electrons."}, "notes": ["A Bader charge is not an oxidation state: in a salt it's usually smaller, and in an alloy it also counts how the atoms share the space.", "Our own script averages the atoms' charges, and gives any maximum of the density on a bond between two like atoms of a non-metal or metalloid to those atoms.", "Electrons between the atoms, as in an electride, count as an atom's unless the density has a maximum there."], "values": {"mean_charges_e": {"Pd": -0.23, "Ag": 0.03}, "mean_basin_volumes_Å3": {"Pd": 17.5, "Ag": 16.9}}, "structure": {"cell": {"a": 8.666, "c": 4.066}, "sites": [["Pd", "2a", 0, 0, 0], ["Ag", "8h", 0.3349, 0.3349, 0], ["Ag", "8i", 0.3317, 0, 0]], "relaxed_in": "r²SCAN", "starting_structure": "a calculated one from the Alexandria database"}, "ground_state": {"method": "r²SCAN", "program": "our DFT code", "energy_above_hull_meV_per_atom": 2, "magnetic_order": "none"}, "run_times": {"this_property": ["Our DFT code, r²SCAN single point with Bader charges (9 atoms, 648 k-points): 21 s on 4 vCPUs (AMD EPYC)."]}}